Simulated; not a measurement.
{"defect": "interstitial H", "place": "1.5 Å into the amorphous GeO₂ from interface 1, Ge(111) under GeO₂", "stack": "GeO₂ on Ge(111)", "series": ["interstitial H in a stack of GeO₂ on Ge(111), by its depth at interface 1, Ge(111) under GeO₂"], "model": "The clean cell has 187 atoms and is 12.0 × 10.6 Å in the plane. It repeats 16 Å of Ge and 12 Å of amorphous GeO₂, with no vacuum. In the plane the Ge has r²SCAN's lattice constant (a = 5.677 Å). The film is one small, fully bonded network of about 3.7 g/cm³, which stands in for the glass. The channel's atoms with one, two and three bonds to O number 7, 0 and 1 at interface 1, and 7, 0 and 1 at interface 2. The cell is one of 48 networks that were annealed by switching bonds under a model of springs, with four H atoms on chosen sorts of site. The learned potential PET-MAD relaxed the lowest, and r²SCAN chose among eight for a low energy, a clean gap, a small field in the channel and a usual density. The cell was aged until 47 anneals and pushes with PET-MAD proposed nothing that r²SCAN put 0.01 eV lower. r²SCAN then relaxed its atoms and its period. A real interface has many local structures, and this is only one.", "method": "Plane-wave PAW DFT in our DFT code, with waves that fade out about a cutoff of 510 eV and end at 561, the one k-point (¼, ¼, ¼) and 0.01 eV of Gaussian smearing. The meta-GGA r²SCAN and the screened hybrid HSE06 each relaxed all the atoms, at a fixed lattice. The learned potential PET-MAD, which knows no charge, relaxed 70 starts near this site and proposed 24 forms. Rough neutral single points, and then the relaxed states' orbitals, suggested which charges could be stable with the Fermi level between about -1.6 and 1.9 eV on HSE06's scale below. No charge past ±4 was tried, nor past ±2 in a cell that differs from the clean one only by an O atom or an added H. r²SCAN relaxed the likeliest forms, and some that were built by rule, with the charge +1, 0 or −1. In each charge that it held, it also relaxed any new form among the lowest two that another learned potential found from those forms and 32 or more distortions. That search had two rounds, whose starts and forms are counted together, repeats included. The second had more and other distortions, and handed up to twice as many forms to r²SCAN. HSE06 relaxed the lowest of them and further starts, with the charge +1, 0 or −1. Each charge's lowest state was then solved again, in every functional, with a free spin and a search for lower electronic states. A charge counts only if it stays at the defect. Its periodic images are removed by this study's own solution of Komsa and Pasquarello's model, with a Gaussian charge and a fitted dipole between layers of calculated permittivity, lined up at the far atoms. As a check, HSE06 relaxed each state again in a cell of twice the area, without that search. A layer's band edges are calculated apart, in the same functional on a k-mesh, and lined up by the potential at its inner atoms. They are the bulk material's, and lack a thin layer's confinement, though a monolayer's are those of the lone sheet. A crystal's have r²SCAN's shift from spin–orbit coupling, which nothing else has, and a glass's lie in the tails of its bands. No energy has vibrations or temperature.", "known_errors": "Against 10 measured levels of dangling bonds at Si and SiC under SiO₂, HSE06 was 0.58 eV off on average (28% of the gap). That failed our check, as it did no better between like cases than predicting no change. On Si its +1/0 levels were on average 0.31 eV too low (28%), and its 0/−1 levels 0.13 eV too high (12%). On SiC those of a C adatom over a second-layer C, which may not be the measured centre, were 2.01 eV too high (62%). Against 46 measured levels of main-group defects in bulk crystals, placed in the middle of such stacks' channels, HSE06 gave a value for 43, and was 0.13 eV off on average (7% of the gap). That missed our marks, but beat predicting no change between like cases. Against 24 measured levels of transition metals placed likewise, HSE06 was 0.18 eV off on average (13% of the gap). That passed our check. Against 9 measured levels in insulators, which are less surely assigned, HSE06 gave a value for 7, and was 0.54 eV off on average (8% of the insulator's calculated gap), mostly too low. That missed our marks, but beat predicting no change between like cases. Against 36 measured valence offsets at insulators, HSE06 was 0.73 eV off on average (36% of their size), mostly too low. That missed our marks, but beat predicting no change between like cases. HSE06's isotropic hyperfine couplings were a median of 22% from 9 measured ones. That missed our marks, but beat predicting no change between like cases. This stack's HSE06 barrier for holes from Ge into amorphous GeO₂, as a mean over its interfaces, is 0.59 eV (15%) under the median of 3 laboratories' measurements, which span 0.9 eV. A 4×4 k-mesh moved r²SCAN's formation energies of seven defects by up to 0.03 eV (about 1%) in a stack on Si that is 12 Å wide, and a Si vacancy's by 0.18 eV (about 5%) in one of 11 Å. The search for forms had one round unless the method says two, and it can miss a lower one, above all in a glass. After one round, a harder search put some charge over 0.1 eV lower in r²SCAN in 18 of 70 random defects, by 0.55 eV on average (19% of those formation energies) and up to 1.3. After two, a third round did so in 8 of 50 others, by 0.47 eV on average (23% of those formation energies) and up to 1.0. A state with fewer than two unpaired electrons had our DFT code's light search for lower electronic states, and its standard one lowered none of 180 such states. In 139 defects, VASP's r²SCAN levels on the same structures differed by 0.02 eV on average (0.8% of the first layer's HSE06 gap).", "notes": ["In HSE06's charge 0 and −1 the H is no atom or hydride, but still a proton on an anion, and each electron beyond charge +1 lies on the stack's own atoms beside it.", "The defect may have further levels in its own layer's wider gap, since a charge whose orbital lies in the bands of Ge can't be kept on it here."], "conventions": "Edges, levels and orbitals count from each functional's own valence edge of Ge, where that layer comes nearest to the defect. A formation energy has the Fermi level there, and exchanges atoms with H₂ molecules. Atoms keep their numbers in the clean stack. The near atoms' places count from the defect's centre, with z across the layers. Each is at its periodic image nearest that, so a bond may cross the cell's edge. An IAO charge is an atom's charge in our DFT code's intrinsic atomic orbitals. A distortion includes any shift of whole layers against each other, which so small a cell can exaggerate.", "band_edges_eV": {"HSE06": {"Ge": {"valence": 0.0, "conduction": 0.67}, "amorphous GeO₂": {"valence": -3.34, "conduction": 1.84}}, "HISS": {"Ge": {"valence": 0.0, "conduction": 0.93}, "amorphous GeO₂": {"valence": -3.84, "conduction": 2.44}}, "TASK": {"Ge": {"valence": 0.0, "conduction": 0.73}, "amorphous GeO₂": {"valence": -2.93, "conduction": 2.3}}, "r²SCAN": {"Ge": {"valence": 0.0, "conduction": 0.26}, "amorphous GeO₂": {"valence": -2.68, "conduction": 1.26}}, "G₀W₀ from HSE06, in the bulk crystal, on HSE06's scale, with no like correction to the defect's levels": {"known_error": "G₀W₀'s edges aren't shown to be better than the hybrids'.", "Ge": {"valence": -0.51, "conduction": 0.27}}}, "lowest held charges as the Fermi level rises through the gap of Ge": {"HSE06": ["+1", "0", "−1"], "HISS": ["+1", "0", "−1"], "TASK": ["+1", "0", "−1"], "r²SCAN": ["+1"]}, "charge_transition_levels": [{"charges": "+1/0", "eV": {"HSE06": 0.54, "HISS": 0.6, "TASK": 0.22, "r²SCAN": 0.37}, "against Ge": {"in the gap": ["HSE06", "HISS", "TASK"], "over the conduction edge": ["r²SCAN"]}, "in_HSE06": {"both_charges_can_be_the_lowest": true, "mass_weighted_distortion_angstrom_root_u": 13.8, "note": "The two charges differ in their bonds, so the distortion and any relaxation energy include that rebonding, which may have a barrier.", "note_on_the_distortion": "Its largest move is O161's, about 5 Å from the defect, and may be a rearrangement of the stack's own. The atoms within 5 Å of the defect give 8.8 Å√u.", "from the edges of Ge, eV": {"over_valence": 0.54, "under_conduction": 0.12}, "from the edges of amorphous GeO₂, eV": {"over_valence": 3.88, "under_conduction": 1.3}, "at the fixed atoms of charge 0": {"vertical_level_eV": -0.02, "relaxation_energy_eV": 0.56}, "eV in a cell of twice the area": 0.55}}, {"charges": "0/−1", "eV": {"HSE06": 0.61, "HISS": 0.85, "TASK": 0.65, "r²SCAN": 0.4}, "against Ge": {"in the gap": ["HSE06", "HISS", "TASK"], "over the conduction edge": ["r²SCAN"]}, "in_HSE06": {"both_charges_can_be_the_lowest": true, "mass_weighted_distortion_angstrom_root_u": 5.9, "from the edges of Ge, eV": {"over_valence": 0.61, "under_conduction": 0.05}, "from the edges of amorphous GeO₂, eV": {"over_valence": 3.95, "under_conduction": 1.23}, "at the fixed atoms of charge −1": {"vertical_level_eV": 0.24, "relaxation_energy_eV": 0.37}, "eV in a cell of twice the area": 0.62}}], "U = E(q+1) + E(q−1) − 2E(q), in eV, by q": {"0": {"HSE06": 0.07, "HISS": 0.25, "TASK": 0.43, "r²SCAN": 0.04}}, "charge_states": [{"charge": "+1", "formation_energy_eV": {"HSE06": -0.25, "HISS": -0.38, "r²SCAN": 0.0}, "in_HSE06": {"net_spin_moment_mu_B": 0, "atoms": [{"atom": "H188", "bonds_angstrom": {"O160": 1.019}, "iao_charge": 0.38}], "new_bonds_angstrom": {"O160–H188": 1.02}, "largest_move_of_a_host_atom_angstrom": {"within 5 Å": 0.31, "beyond": 0.1}, "included_correction_for_periodic_images_eV": 0.1, "near_atoms_angstrom": {"H188": [0.16, 0.25, -0.19], "O160": [0.01, -0.71, -0.49], "O145": [0.34, 1.73, 0.1], "Ge106": [-0.82, -1.49, 0.95], "O149": [-0.17, -0.51, 2.23], "Ge84": [0.3, -0.6, -2.46], "O165": [-2.29, 1.23, 0.18], "O148": [2.61, 0.3, 0.39], "Ge114": [-1.21, 2.53, 0.47], "Ge110": [2.04, 1.94, 0.52], "O130": [-2.52, -1.37, 0.76], "O132": [-0.43, -3.17, 1.07], "Ge108": [-3.47, -0.05, 0.04], "Ge116": [3.17, -0.97, 1.46], "Ge75": [-1.64, 0.73, -3.18], "O166": [2.67, -2.43, 0.68], "O133": [2.5, -0.96, 3.07]}}, "change of HSE06's formation energy in a cell of twice the area, eV": 0.0, "higher_forms_without_the_electronic_search": {"r²SCAN": [{"eV_higher": 0.67, "net_spin_moment_mu_B": 0, "new_bonds_angstrom": {"Ge114–O150": 2.03, "O145–H188": 0.98}, "broken_bonds_angstrom": {"Ge114–O145": 2.78}}, {"eV_higher": 1.02, "net_spin_moment_mu_B": 0, "new_bonds_angstrom": {"Ge76–H188": 1.67, "Ge84–H188": 1.73}, "broken_bonds_angstrom": {"Ge76–Ge84": 3.36}}, {"eV_higher": 1.14, "net_spin_moment_mu_B": 0, "new_bonds_angstrom": {"Ge75–H188": 1.66, "Ge85–H188": 1.71}, "broken_bonds_angstrom": {"Ge75–Ge85": 3.31}}, {"eV_higher": 1.2, "net_spin_moment_mu_B": 0, "new_bonds_angstrom": {"Ge75–H188": 1.64, "Ge84–H188": 1.71}, "broken_bonds_angstrom": {"Ge75–Ge84": 3.3}}]}}, {"charge": "0", "formation_energy_eV": {"HSE06": 0.29, "HISS": 0.23, "r²SCAN": 0.36}, "in_HSE06": {"net_spin_moment_mu_B": 1, "atoms": [{"atom": "H188", "bonds_angstrom": {"O160": 0.979}, "iao_charge": 0.38}, {"atom": "Ge84", "bonds_angstrom": {"Ge78": 2.44, "Ge75": 2.446, "Ge76": 2.455}, "bond_angles_degrees": [109.8, 112.2, 113.5], "iao_charge": 0.1, "iao_charge_in_the_clean_stack": 0.54}, {"atom": "O160", "bonds_angstrom": {"H188": 0.979, "Ge106": 1.751}, "bond_angles_degrees": [108.4], "iao_charge": -0.8, "iao_charge_in_the_clean_stack": -0.82}], "new_bonds_angstrom": {"O160–H188": 0.98}, "broken_bonds_angstrom": {"Ge84–O160": 2.58}, "largest_move_of_a_host_atom_angstrom": {"within 5 Å": 0.75, "beyond": 0.84}, "hirshfeld_spins": {"Ge84": 0.45}, "hyperfine_couplings_MHz": [{"atom": "Ge84", "isotope": "Ge-73", "isotropic": -225.3, "principal_values": [-271.9, -202.5, -201.5]}, {"atom": "O160", "isotope": "O-17", "isotropic": -89.9, "principal_values": [-98.7, -85.7, -85.4]}, {"atom": "Ge67", "isotope": "Ge-73", "isotropic": -26.5, "principal_values": [-30.8, -24.7, -24.0]}, {"atom": "Ge76", "isotope": "Ge-73", "isotropic": -17.8, "principal_values": [-22.3, -16.3, -14.9]}], "localised_orbitals": [{"eV": -0.05, "spin": "up", "filling": 1.0, "share_on_the_near_atoms": 0.49, "largest_shares": {"Ge84": 0.34, "Ge76": 0.06}}], "included_correction_for_periodic_images_eV": 0.0, "near_atoms_angstrom": {"H188": [0.0, 0.0, 0.0], "O160": [-0.21, -0.95, -0.12], "O145": [0.22, 1.69, 0.06], "Ge106": [-1.17, -1.48, 1.24], "Ge84": [0.52, -0.44, -2.54], "O148": [2.61, 0.38, 0.29], "O149": [-0.67, -0.52, 2.62], "Ge110": [1.92, 1.97, 0.42], "Ge114": [-1.28, 2.55, 0.45], "O165": [-2.5, 1.35, 0.65], "O130": [-2.86, -1.31, 0.88], "Ge116": [3.1, -0.91, 1.35], "Ge108": [-3.54, 0.08, 0.02], "O132": [-0.8, -3.15, 1.44], "Ge75": [-1.48, 0.75, -3.28], "O133": [2.14, -1.15, 2.77], "O166": [3.03, -2.29, 0.31], "Ge78": [0.45, -2.81, -3.13], "Ge76": [2.53, 0.71, -3.37]}}, "change of HSE06's formation energy in a cell of twice the area, eV": 0.01, "higher_forms_without_the_electronic_search": {"r²SCAN": [{"eV_higher": 0.03, "net_spin_moment_mu_B": 1, "new_bonds_angstrom": {"O160–H188": 0.98}, "broken_bonds_angstrom": {"Ge84–O160": 2.61}}, {"eV_higher": 0.81, "net_spin_moment_mu_B": 1, "new_bonds_angstrom": {"Ge84–H188": 1.53}, "broken_bonds_angstrom": {"Ge76–Ge84": 3.21}}, {"eV_higher": 1.6, "net_spin_moment_mu_B": 1, "new_bonds_angstrom": {"Ge75–H188": 1.62}}]}}, {"charge": "−1", "formation_energy_eV": {"HSE06": 0.91, "HISS": 1.08, "r²SCAN": 0.77}, "in_HSE06": {"net_spin_moment_mu_B": 0, "atoms": [{"atom": "H188", "bonds_angstrom": {"O160": 0.975}, "iao_charge": 0.37}, {"atom": "Ge84", "bonds_angstrom": {"Ge78": 2.474, "Ge76": 2.476, "Ge75": 2.477}, "bond_angles_degrees": [101.2, 102.6, 105.2], "iao_charge": -0.06, "iao_charge_in_the_clean_stack": 0.54}, {"atom": "O160", "bonds_angstrom": {"H188": 0.975, "Ge106": 1.73}, "bond_angles_degrees": [111.6], "iao_charge": -0.8, "iao_charge_in_the_clean_stack": -0.82}], "new_bonds_angstrom": {"O160–H188": 0.98}, "broken_bonds_angstrom": {"Ge84–O160": 2.69}, "largest_move_of_a_host_atom_angstrom": {"within 5 Å": 1.15, "beyond": 0.9}, "localised_orbitals": [{"eV": 0.27, "spin": "both", "filling": 1.0, "share_on_the_near_atoms": 0.4, "largest_shares": {"Ge84": 0.3, "Ge76": 0.07, "Ge75": 0.06, "Ge78": 0.05}}], "included_correction_for_periodic_images_eV": -0.01, "near_atoms_angstrom": {"H188": [0.07, -0.02, 0.27], "O160": [0.05, -1.0, 0.35], "O145": [0.22, 1.68, 0.14], "Ge84": [0.56, -0.4, -2.22], "Ge106": [-1.2, -1.52, 1.43], "O148": [2.69, 0.44, 0.29], "Ge110": [1.92, 2.0, 0.4], "Ge114": [-1.29, 2.57, 0.43], "O165": [-2.51, 1.38, 0.68], "O149": [-0.83, -0.77, 2.98], "O130": [-2.82, -1.27, 0.88], "Ge116": [3.08, -0.88, 1.34], "Ge108": [-3.52, 0.1, 0.01], "O133": [2.1, -1.12, 2.74], "Ge75": [-1.38, 0.7, -3.29], "O132": [-0.94, -3.22, 1.45], "O166": [3.06, -2.26, 0.3], "Ge78": [0.44, -2.7, -3.13], "Ge76": [2.45, 0.68, -3.41]}}, "change of HSE06's formation energy in a cell of twice the area, eV": 0.02, "higher_forms_without_the_electronic_search": {"r²SCAN": [{"eV_higher": 0.24, "net_spin_moment_mu_B": 0, "new_bonds_angstrom": {"O160–H188": 0.97}, "broken_bonds_angstrom": {"Ge84–O160": 3.31}}, {"eV_higher": 0.31, "net_spin_moment_mu_B": 0, "new_bonds_angstrom": {"Ge84–H188": 1.51}}, {"eV_higher": 0.78, "net_spin_moment_mu_B": 0, "new_bonds_angstrom": {"O160–H188": 0.99}, "broken_bonds_angstrom": {"Ge106–O160": 3.16}}, {"eV_higher": 0.82, "net_spin_moment_mu_B": 0, "new_bonds_angstrom": {"Ge84–H188": 1.59}, "broken_bonds_angstrom": {"Ge76–Ge84": 3.06}}, {"eV_higher": 0.9, "net_spin_moment_mu_B": 0, "new_bonds_angstrom": {"Ge110–H188": 1.56}}, {"eV_higher": 0.96, "net_spin_moment_mu_B": 0, "new_bonds_angstrom": {"Ge75–H188": 1.68}}, {"eV_higher": 1.02, "net_spin_moment_mu_B": 0, "new_bonds_angstrom": {"Ge86–H188": 1.62}}, {"eV_higher": 1.22, "net_spin_moment_mu_B": 0, "new_bonds_angstrom": {"Ge85–H188": 1.6}}]}}], "agreement_of_the_functionals": {"formation_energies_of_one_sign": "3 of 3"}, "levels_in_a_second_code_eV": {"about": "Single points in VASP 6.6.1, at 600 eV in r²SCAN and 450 eV in HSE06, on the same structures, in the lowest of the spins tried and with no test of where the charge lies, with the same correction, and lined up with our DFT code's band edges by the middle of the clean cell's gap.", "r²SCAN": {"+1/0": 0.4, "+1/−1": 0.4, "0/−1": 0.4}}, "run_times": ["r²SCAN relaxation in our DFT code (187 atoms): 116 s on 16 vCPUs (AMD EPYC).", "search of the defect's forms with the learned potential PET-MAD, 2 runs (188 atoms): 188 to 255 s each on 16 vCPUs (AMD EPYC, Intel Xeon).", "r²SCAN single point with a search for lower states in our DFT code (187 atoms): 158 s on 16 vCPUs (AMD EPYC).", "r²SCAN rough single points on the proposed forms in our DFT code, 6 runs (188 atoms): 95 to 164 s each on 16 vCPUs (AMD EPYC, AMD EPYC 9755, Intel Xeon 6975P-C).", "r²SCAN relaxation in our DFT code, 34 runs (187 to 188 atoms): 12 to 26 s each on one H100.", "relaxations with a learned potential, and not DFT, 6 runs (188 atoms): 7 to 15 s each on one shared H100.", "r²SCAN single point with a search for lower states in our DFT code, 3 runs (188 atoms): 12 to 15 s each on one H100.", "HSE06 relaxation in our DFT code (187 atoms): 456 s on 16 vCPUs (AMD EPYC).", "HSE06 single point with a search for lower states in our DFT code, 6 runs (187 to 188 atoms): 40 to 43 s each on one H100.", "HSE06 relaxation in our DFT code, 6 runs (188 to 375 atoms): 18 to 137 s each on one H100.", "HISS single point with a search for lower states in our DFT code, 3 runs (188 atoms): 56 to 58 s each on one H100.", "HISS single point with a search for lower states in our DFT code (187 atoms): 71 s on one H200.", "TASK single point with a search for lower states in our DFT code, 3 runs (188 atoms): 13 to 16 s each on one H100.", "TASK single point with a search for lower states in our DFT code (187 atoms): 157 s on 16 vCPUs (AMD EPYC).", "HSE06 relaxation in our DFT code (374 atoms): 2,540 s on 60 vCPUs (Intel Xeon)."]}